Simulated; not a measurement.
{"series": "A free film of a compound in the phase antipolar orthorhombic (Pbca) with (001) faces, 6 layers of cations thick, at its crystal's own lattice, bare, doped with 1 × (2 Gd for the host's cation and 1 O vacancy) in the cell", "what_changes": "the compound", "about": "These values are gathered from the members' own records, and the series may have further members that aren't given here. A pair of members is compared in the methods that have both. The methods disagree on it if two put it in opposite orders, each by more than any stated margin, and it's otherwise too close to tell if one is within that margin. Signs are counted likewise. A percentage is null where the mean size is within the margin. Agreement between methods doesn't show that they're right.", "quantities": [{"quantity": "the segregation energy from the second to the top layer, in eV for each atom of the first-named dopant", "methods_and_checks": ["Single points, in VASP unless another code is named, on r²SCAN+rVV10 structures that the learned potential PET-MAD searched, at 0 K with static nuclei. One-shot HSE06 is HSE06's energy and levels on r²SCAN+rVV10's orbitals, without self-consistency. Each member is in the lowest form that was found to keep its phase and its dopants' depth, and their sites in those needn't be alike. r²SCAN+rVV10's segregation energies, against 4 estimated from annealed surfaces (Y in ZrO2 and Al2O3, Ca in MgO and Mg in Al2O3): 143% off on average (our mark is 50%), and 3 are too large in size; 4 of 4 have the right sign. This missed our marks. Their trends across dopants, and the solution energies, are unchecked. A search with twice the effort, from another seed, found a lower form, by over 0.05 eV a cell, in 3 of 35 of the dopants' depths that keep their phase. The largest gain was 1.05 eV a cell, or 70% of their mean solution energy."], "members": [{"member": "HfO2", "note": "Its record lists doubts. With the dopants in the second layer, the O vacancy has ended at or partly at the top face, so the values there include its own segregation. With the dopants in the middle, the bonds of a face's layer change by 0.34 Å, though the film passes our mark, so the values that count from it include that rearrangement. Both faces are grooved, as each outer plane has only half of its cations, in ridges. The layers here are equal groups of cations in order of height, so the top one is the ridge and half of the plane under it, and the second has the rest of that plane and half of the next. The middle has that one's other half, so a dopant there can lie as near a face as one in the second layer. Depths count from halfway up the ridge.", "r²SCAN+rVV10": -0.392, "r²SCAN": -0.321, "PBEsol": -0.298, "LDA": -0.36, "one-shot HSE06": -0.234}, {"member": "ZrO2", "note": "Its record lists doubts. With the dopants in the middle, a lower form only narrowly fails our mark for keeping the phase, so no value here counts from there. With the dopants in the second layer, a film of the same atoms with flat faces lies 0.24 eV a cell lower in r²SCAN+rVV10, so the values there hold only while the faces stay grooved. With the dopants in the second layer, the O vacancy has ended at or partly at the top face, so the values there include its own segregation. Both faces are grooved, as each outer plane has only half of its cations, in ridges. The layers here are equal groups of cations in order of height, so the top one is the ridge and half of the plane under it, and the second has the rest of that plane and half of the next. The middle has that one's other half, so a dopant there can lie as near a face as one in the second layer. Depths count from halfway up the ridge.", "r²SCAN+rVV10": -0.209, "r²SCAN": -0.152, "PBEsol": -0.136, "LDA": -0.205, "one-shot HSE06": -0.092}, {"member": "Hf0.5Zr0.5O2", "note": "Its record lists doubts. With the dopants in the middle, a lower form only narrowly fails our mark for keeping the phase, so no value here counts from there. With the dopants in the second layer, a film of the same atoms with flat faces lies 0.32 eV a cell lower in r²SCAN+rVV10, so the values there hold only while the faces stay grooved. With the dopants in the second layer, the O vacancy has ended at or partly at the top face, so the values there include its own segregation. Both faces are grooved, as each outer plane has only half of its cations, in ridges. The layers here are equal groups of cations in order of height, so the top one is the ridge and half of the plane under it, and the second has the rest of that plane and half of the next. The middle has that one's other half, so a dopant there can lie as near a face as one in the second layer. Depths count from halfway up the ridge.", "r²SCAN+rVV10": -0.312, "r²SCAN": -0.245, "PBEsol": -0.229, "LDA": -0.29, "one-shot HSE06": -0.17}], "agreement": {"margin": 0.03, "all methods": {"on_each_member's_sign": {"agree": 3, "disagree": 0}, "on_each_pair's_order": {"agree": 3, "disagree": 0}}, "r²SCAN against r²SCAN+rVV10": {"on_each_member's_sign": {"agree": 3, "disagree": 0}, "on_each_pair's_order": {"agree": 3, "disagree": 0}, "mean_difference": 0.065, "mean_absolute_difference_as_percent_of_the_mean_size": 21.4, "mean_absolute_difference_in_changes_between_members_as_percent_of_their_mean_size": 7.7}, "PBEsol against r²SCAN+rVV10": {"on_each_member's_sign": {"agree": 3, "disagree": 0}, "on_each_pair's_order": {"agree": 3, "disagree": 0}, "mean_difference": 0.0833, "mean_absolute_difference_as_percent_of_the_mean_size": 27.4, "mean_absolute_difference_in_changes_between_members_as_percent_of_their_mean_size": 11.5}, "LDA against r²SCAN+rVV10": {"on_each_member's_sign": {"agree": 3, "disagree": 0}, "on_each_pair's_order": {"agree": 3, "disagree": 0}, "mean_difference": 0.0193, "mean_absolute_difference_as_percent_of_the_mean_size": 6.4, "mean_absolute_difference_in_changes_between_members_as_percent_of_their_mean_size": 15.3}, "one-shot HSE06 against r²SCAN+rVV10": {"on_each_member's_sign": {"agree": 3, "disagree": 0}, "on_each_pair's_order": {"agree": 3, "disagree": 0}, "mean_difference": 0.139, "mean_absolute_difference_as_percent_of_the_mean_size": 45.7, "mean_absolute_difference_in_changes_between_members_as_percent_of_their_mean_size": 22.4}}}, {"quantity": "the solution energy in the top layer, against the dopants' and the host's own compounds, in eV for each atom of the first-named dopant", "methods_and_checks": ["Single points, in VASP unless another code is named, on r²SCAN+rVV10 structures that the learned potential PET-MAD searched, at 0 K with static nuclei. One-shot HSE06 is HSE06's energy and levels on r²SCAN+rVV10's orbitals, without self-consistency. Each member is in the lowest form that was found to keep its phase and its dopants' depth, and their sites in those needn't be alike. r²SCAN+rVV10's segregation energies, against 4 estimated from annealed surfaces (Y in ZrO2 and Al2O3, Ca in MgO and Mg in Al2O3): 143% off on average (our mark is 50%), and 3 are too large in size; 4 of 4 have the right sign. This missed our marks. Their trends across dopants, and the solution energies, are unchecked. A search with twice the effort, from another seed, found a lower form, by over 0.05 eV a cell, in 3 of 35 of the dopants' depths that keep their phase. The largest gain was 1.05 eV a cell, or 70% of their mean solution energy."], "members": [{"member": "HfO2", "note": "Its record lists doubts. With the dopants in the second layer, the O vacancy has ended at or partly at the top face, so the values there include its own segregation. With the dopants in the middle, the bonds of a face's layer change by 0.34 Å, though the film passes our mark, so the values that count from it include that rearrangement. Both faces are grooved, as each outer plane has only half of its cations, in ridges. The layers here are equal groups of cations in order of height, so the top one is the ridge and half of the plane under it, and the second has the rest of that plane and half of the next. The middle has that one's other half, so a dopant there can lie as near a face as one in the second layer. Depths count from halfway up the ridge.", "r²SCAN+rVV10": -0.344, "r²SCAN": -0.287, "PBEsol": -0.302, "LDA": -0.432, "one-shot HSE06": -0.299}, {"member": "ZrO2", "note": "Its record lists doubts. With the dopants in the middle, a lower form only narrowly fails our mark for keeping the phase, so no value here counts from there. With the dopants in the second layer, a film of the same atoms with flat faces lies 0.24 eV a cell lower in r²SCAN+rVV10, so the values there hold only while the faces stay grooved. With the dopants in the second layer, the O vacancy has ended at or partly at the top face, so the values there include its own segregation. Both faces are grooved, as each outer plane has only half of its cations, in ridges. The layers here are equal groups of cations in order of height, so the top one is the ridge and half of the plane under it, and the second has the rest of that plane and half of the next. The middle has that one's other half, so a dopant there can lie as near a face as one in the second layer. Depths count from halfway up the ridge.", "r²SCAN+rVV10": -0.214, "r²SCAN": -0.17, "PBEsol": -0.211, "LDA": -0.327, "one-shot HSE06": -0.221}, {"member": "Hf0.5Zr0.5O2", "note": "Its record lists doubts. With the dopants in the middle, a lower form only narrowly fails our mark for keeping the phase, so no value here counts from there. With the dopants in the second layer, a film of the same atoms with flat faces lies 0.32 eV a cell lower in r²SCAN+rVV10, so the values there hold only while the faces stay grooved. With the dopants in the second layer, the O vacancy has ended at or partly at the top face, so the values there include its own segregation. Both faces are grooved, as each outer plane has only half of its cations, in ridges. The layers here are equal groups of cations in order of height, so the top one is the ridge and half of the plane under it, and the second has the rest of that plane and half of the next. The middle has that one's other half, so a dopant there can lie as near a face as one in the second layer. Depths count from halfway up the ridge.", "r²SCAN+rVV10": -0.309, "r²SCAN": -0.252, "PBEsol": -0.289, "LDA": -0.411, "one-shot HSE06": -0.282}], "agreement": {"margin": 0.03, "all methods": {"on_each_member's_sign": {"agree": 3, "disagree": 0}, "on_each_pair's_order": {"agree": 2, "disagree": 0, "too_close_to_tell": 1}}, "r²SCAN against r²SCAN+rVV10": {"on_each_member's_sign": {"agree": 3, "disagree": 0}, "on_each_pair's_order": {"agree": 3, "disagree": 0}, "mean_difference": 0.0527, "mean_absolute_difference_as_percent_of_the_mean_size": 18.2, "mean_absolute_difference_in_changes_between_members_as_percent_of_their_mean_size": 10.0}, "PBEsol against r²SCAN+rVV10": {"on_each_member's_sign": {"agree": 3, "disagree": 0}, "on_each_pair's_order": {"agree": 2, "disagree": 0, "too_close_to_tell": 1}, "mean_difference": 0.0217, "mean_absolute_difference_as_percent_of_the_mean_size": 7.5, "mean_absolute_difference_in_changes_between_members_as_percent_of_their_mean_size": 30.0}, "LDA against r²SCAN+rVV10": {"on_each_member's_sign": {"agree": 3, "disagree": 0}, "on_each_pair's_order": {"agree": 2, "disagree": 0, "too_close_to_tell": 1}, "mean_difference": -0.101, "mean_absolute_difference_as_percent_of_the_mean_size": 34.9, "mean_absolute_difference_in_changes_between_members_as_percent_of_their_mean_size": 19.2}, "one-shot HSE06 against r²SCAN+rVV10": {"on_each_member's_sign": {"agree": 3, "disagree": 0}, "on_each_pair's_order": {"agree": 2, "disagree": 0, "too_close_to_tell": 1}, "mean_difference": 0.0217, "mean_absolute_difference_as_percent_of_the_mean_size": 9.1, "mean_absolute_difference_in_changes_between_members_as_percent_of_their_mean_size": 40.0}}}, {"quantity": "the change in the top's vacuum level over the bottom's, with the dopants in the top layer, in eV", "methods_and_checks": ["Single points, in VASP unless another code is named, on r²SCAN+rVV10 structures that the learned potential PET-MAD searched, at 0 K with static nuclei. One-shot HSE06 is HSE06's energy and levels on r²SCAN+rVV10's orbitals, without self-consistency. Each member is in the lowest form that was found to keep its phase and its dopants' depth, and their sites in those needn't be alike. It hasn't been checked against measurements. A search with twice the effort, from another seed, found a lower form, by over 0.05 eV a cell, in 3 of 35 of the dopants' depths that keep their phase. The largest gain was 1.05 eV a cell, or 70% of their mean solution energy. A doped film often has several nearly tied forms, and which is lowest can change the vacuum's step by 1 eV, or as much as its whole size."], "members": [{"member": "HfO2", "note": "Its record lists doubts. With the dopants in the second layer, the O vacancy has ended at or partly at the top face, so the values there include its own segregation. With the dopants in the middle, the bonds of a face's layer change by 0.34 Å, though the film passes our mark, so the values that count from it include that rearrangement. Both faces are grooved, as each outer plane has only half of its cations, in ridges. The layers here are equal groups of cations in order of height, so the top one is the ridge and half of the plane under it, and the second has the rest of that plane and half of the next. The middle has that one's other half, so a dopant there can lie as near a face as one in the second layer. Depths count from halfway up the ridge.", "r²SCAN+rVV10": -1.78, "r²SCAN": -1.78, "PBEsol": -1.66, "LDA": -1.66}, {"member": "ZrO2", "note": "Its record lists doubts. With the dopants in the middle, a lower form only narrowly fails our mark for keeping the phase, so no value here counts from there. With the dopants in the second layer, a film of the same atoms with flat faces lies 0.24 eV a cell lower in r²SCAN+rVV10, so the values there hold only while the faces stay grooved. With the dopants in the second layer, the O vacancy has ended at or partly at the top face, so the values there include its own segregation. Both faces are grooved, as each outer plane has only half of its cations, in ridges. The layers here are equal groups of cations in order of height, so the top one is the ridge and half of the plane under it, and the second has the rest of that plane and half of the next. The middle has that one's other half, so a dopant there can lie as near a face as one in the second layer. Depths count from halfway up the ridge.", "r²SCAN+rVV10": -1.63, "r²SCAN": -1.64, "PBEsol": -1.52, "LDA": -1.52}, {"member": "Hf0.5Zr0.5O2", "note": "Its record lists doubts. With the dopants in the middle, a lower form only narrowly fails our mark for keeping the phase, so no value here counts from there. With the dopants in the second layer, a film of the same atoms with flat faces lies 0.32 eV a cell lower in r²SCAN+rVV10, so the values there hold only while the faces stay grooved. With the dopants in the second layer, the O vacancy has ended at or partly at the top face, so the values there include its own segregation. Both faces are grooved, as each outer plane has only half of its cations, in ridges. The layers here are equal groups of cations in order of height, so the top one is the ridge and half of the plane under it, and the second has the rest of that plane and half of the next. The middle has that one's other half, so a dopant there can lie as near a face as one in the second layer. Depths count from halfway up the ridge.", "r²SCAN+rVV10": -1.74, "r²SCAN": -1.74, "PBEsol": -1.62, "LDA": -1.63}], "agreement": {"margin": 0.05, "all methods": {"on_each_member's_sign": {"agree": 3, "disagree": 0}, "on_each_pair's_order": {"agree": 2, "disagree": 0, "too_close_to_tell": 1}}, "r²SCAN against r²SCAN+rVV10": {"on_each_member's_sign": {"agree": 3, "disagree": 0}, "on_each_pair's_order": {"agree": 2, "disagree": 0, "too_close_to_tell": 1}, "mean_difference": -0.00333, "mean_absolute_difference_as_percent_of_the_mean_size": 0.2, "mean_absolute_difference_in_changes_between_members_as_percent_of_their_mean_size": 6.7}, "PBEsol against r²SCAN+rVV10": {"on_each_member's_sign": {"agree": 3, "disagree": 0}, "on_each_pair's_order": {"agree": 2, "disagree": 0, "too_close_to_tell": 1}, "mean_difference": 0.117, "mean_absolute_difference_as_percent_of_the_mean_size": 6.8, "mean_absolute_difference_in_changes_between_members_as_percent_of_their_mean_size": 6.7}, "LDA against r²SCAN+rVV10": {"on_each_member's_sign": {"agree": 3, "disagree": 0}, "on_each_pair's_order": {"agree": 2, "disagree": 0, "too_close_to_tell": 1}, "mean_difference": 0.113, "mean_absolute_difference_as_percent_of_the_mean_size": 6.6, "mean_absolute_difference_in_changes_between_members_as_percent_of_their_mean_size": 6.7}}}]}